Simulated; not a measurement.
{"formula": "Fe", "space_group": "P6_3/mmc", "property": "optical response and colour of a metal", "method": {"name": "r²SCAN", "program": "dft", "known_error": "In our tests on 21 metals, its reflectance near 633 nm missed the measured one by 4 percentage points in the median, but by 19 to 28 in copper, TiN and AuAl₂, and in an earlier test by 38 in VN."}, "notes": ["The spectrum is that of independent particles, without local fields or spin–orbit coupling. The free electrons' damping isn't calculated, but taken as 0.1 eV. The transitions between bands are smeared by 0.1 eV, and their lifetimes, which would smooth peaks and dips, are left out.", "A reflectance is a flat surface's at normal incidence, and the colour is that of its mirror reflection in daylight. They and ε are means over polarisations. The film is free-standing and has that mean ε, and the sunlight is AM1.5G. The sphere is far smaller than the wavelength, and a value for a range is a mean over photon energy. The dip is the lowest clear local minimum from 390 to 750 nm, and its place is only rough.", "These are the figures of the magnetic order that is given, and can change much with that order. The plasma energy and colour can be far off if the moments are false.", "The lowest plasmon is taken as the first energy at which ε₁ rises through zero with an ε₂ under 2, or under 5 if that zero is sharp. The strongest peak of energy loss can lie far higher. Over 8 eV ε₁ often grazes zero, so the plasmon can be many eV wide, and another zero could have counted. Its energy hasn't been tested against measurement.", "The remaining notes are on the crystal's structure and ground state.", "A crystal with this formula and space group has been made, but this one began from another, predicted structure, and needn't have the same arrangement of atoms.", "r²SCAN can give a metal moments that are too large, or that the real one lacks, and can choose the wrong order."], "caution": "The crystal's structure or ground state is in some doubt; see the notes after the results.", "values": {"unscreened_plasma_energy_of_free_electrons_eV": 6.66, "least_unscreened_plasma_energy_over_polarisations_eV": 6.33, "polarisation_of_plasmon_and_onset": "none, as they are those of the mean ε", "lowest_plasmon_eV": 12.18, "interband_onset_eV": null, "reflectance_percent": {"450 nm": 56, "550 nm": 53, "633 nm": 55, "650 nm": 56}, "permittivity_at_633_nm": {"ε1": -3.5, "ε2": 17}, "dip_in_reflectance": {"wavelength_nm": 530, "reflectance_percent": 53}, "interband_ε2": {"0.5 eV": 53, "0.75 eV": 42, "1 eV": 23, "1.25 eV": 16, "1.5 eV": 16, "2 eV": 17, "3 eV": 15, "5 eV": 5.1}, "plasmonic_quality_−ε1/ε2_at_633_nm": 0.2, "colour_CIELAB": {"L*": 78, "a*": 2, "b*": -2, "C*": 3}, "sunlight_absorbed_by_an_opaque_piece_percent": 35, "daylight_through_a_10_nm_film_percent": 25, "width_of_hyperbolic_range_eV": 0.0, "absorption_of_a_small_sphere_in_water_um2_per_um3": {"400 to 700 nm": 15, "700 to 1350 nm": 5.6}, "mean_interband_ε2_from_800_to_2500_nm": 29}, "measured": ["Measured on Fe (Im-3m): plasma energy 4.09 eV (by Drude fit to optical constants).", "Measured on Fe (Im-3m): plasma energy 4.1 eV."], "structure": {"cell": {"a": 2.564, "c": 8.562}, "sites": [["Fe", "2a", 0, 0, 0], ["Fe", "2c", "1/3", "2/3", 0.25]], "relaxed_in": "r²SCAN", "starting_structure": "a calculated one from the Alexandria database"}, "ground_state": {"method": "r²SCAN", "program": "dft", "energy_above_hull_meV_per_atom": 131, "magnetic_order": "ferromagnetic"}, "notes_on_the_results": {"notes": ["The free electrons' plasma energy is 6.66 eV (6.8 across c and 6.3 along c). The mean ε₁ first rises through zero at 6.83 eV, but with an ε₂ of 2.8 that is too damped to count as a plasmon. With such a loss a zero counts only if its width is under a fifth of its energy, and this one's width is 1.74 eV. The lowest zero that is sharp, or has little loss, is the plasmon at 12.18 eV.", "Up to 8 eV, the mean ε₂ of the transitions between bands has a local peak of 5.9 at 7.6 eV. It is already over 1 at 0.3 eV, the lowest energy that is looked at, so no onset is given. A clear window, in which it stays under 1 just above the plasmon, is looked for only where the plasmon lies under 5 eV.", "At 633 nm, depending on the polarisation, it reflects 58% across c and 51% along c, a contrast of 7 points.", "The absorption of a small sphere of it in water has no strong, clear peak between 0.5 and 5 eV, but rises to 100 μm² per μm³ by 5 eV. The sphere's plasmon needs ε₁ near −3.5 and a small ε₂.", "From 2.06 eV to 2.51 eV, ε₁ is negative for one polarisation and positive for another. But to count as hyperbolic it has to be larger in size than ε₂ in both, and no such range is 0.05 eV wide. Within that stretch it comes nearest at 2.24 eV, where ε is −3.1 + 17i across c and 2.0 + 17i along c.", "The remaining notes are on the crystal's structure and ground state.", "Another structure of this formula, a measured one (COD 9006587) in space group Im-3m, lies 131 meV per atom below the crystal."]}, "run_times": {"this_property": ["r²SCAN single point with independent-particle optics (4 atoms, 5,408 k-points, 77 bands, k·p interpolation between the k-points, spin-polarised): 4.5 min on 4 vCPUs (AMD EPYC)."]}}